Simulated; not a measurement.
{"formula": "Ag2PbGeS4", "space_group": "Ama2", "property": "lattice thermal conductivity", "of": {"temperature_K": 300}, "method": {"name": "the phonons' Boltzmann equation by relaxation times, with three-phonon and isotope scattering, and wave-like tunnelling between branches, on forces from r²SCAN", "program": "The DFT code and phono3py 4.13, with our own scripts for the force constants", "known_error": "In our tests near 300 K, some in PBEsol, crystals that were too anharmonic for this method or had imaginary modes came out at 0.3 to 4 times the measured value."}, "notes": ["The crystal is taken as perfectly ordered, and any mixing of its elements on one kind of site, as in a solid solution, would usually lower the conductivity, and greatly if their masses differ widely.", "Wavevectors q are in the reciprocal axes of the conventional cell.", "The vibrations are calculated without spin–orbit coupling, which can shift them with such heavy atoms.", "The remaining notes are on the crystal's structure and ground state.", "r²SCAN puts Cu's and Ag's filled d levels too high, so such a compound's gap is typically 0.6 to 1.1 eV too narrow, and can close.", "With spin–orbit coupling a gap in r²SCAN is usually too narrow, so it needn't be nearer the real one than the gap without."], "caution": "Some of these results are doubtful; see the notes after them.", "structure": {"cell": {"a": 10.184, "b": 10.399, "c": 6.887}, "sites": [["Ag", "8c", 0.099, 0.117, 0], ["Pb", "4a", 0, 0, 0.484], ["Ge", "4b", 0.25, 0.2986, 0.4461], ["S", "4b", 0.25, 0.1172, 0.6148], ["S", "4b", 0.25, 0.4599, 0.6574], ["S", "8c", 0.0692, 0.3025, 0.2628]], "relaxed_in": "r²SCAN", "starting_structure": "a calculated one from the Materials Project"}, "values": {"conductivity_W_per_m_K": null}, "ground_state": {"method": "r²SCAN", "program": "dft", "energy_above_hull_meV_per_atom": 0, "magnetic_order": "none"}, "notes_on_the_results": {"notes": ["The conductivity isn't settled, since the fitted force constants give imaginary phonons, among them a long sound wave of 3i cm⁻¹ at q = (1/12, 0, 0) (in the Brillouin zone of Ama2), with 58% of its kinetic energy on Ag, 23% on Pb and 14% on S, which may be the fit's error or a real instability.", "With the imaginary modes simply left out, phono3py gives 0.34 W/(m K) at 300 K, as a mean over directions, with principal values from 0.29 to 0.41. That is by relaxation times and tunnelling, and without four-phonon scattering. It may be far off, and counts as no value. In our test in DFT, five real crystals with modes of up to 110i cm⁻¹ came out at 0.3 to 1.9 times their measured conductivities.", "In its harmonic spectrum, by frozen waves, a mode at Γ or on the zone's boundary is too soft, beside the calculation's noise, to be sure of its frequency or that it's real."]}, "run_times": {"this_property": ["Drawing of randomly displaced supercells: 2 s on 4 vCPUs (AMD EPYC).", "r²SCAN single point, 35 runs: from 17 s (48 atoms, 6 k-points) to 6.5 min (80 atoms, 6 k-points) on 4 vCPUs, summing to 43 min.", "r²SCAN single point, 55 runs: from 9 s (48 atoms, 2×2×2 k-mesh) to 65 s (80 atoms, 6 k-points) on 16 vCPUs, summing to 17 min.", "r²SCAN DFPT permittivity and Born charges with their ground state (16 atoms, 48 k-points, further k-points of its own for the field's response): 2.0 min on 4 vCPUs (Intel Xeon 6975P-C).", "phono3py, harmonic phonons, after a fit of force constants to given forces (16 atoms, 450 q-points): 1.9 min on 16 vCPUs (AMD EPYC).", "phono3py, phonon Boltzmann transport by relaxation times with three-phonon scattering, after a fit of force constants to given forces (16 atoms, 450 q-points): 3.6 min on 16 vCPUs (Intel Xeon).", "Together these used 9.0 vCPU-hours."]}}